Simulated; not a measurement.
{"film": "amorphous InGaZnO₄ (cooled at 270 K/ps)", "defect": "one added H", "series": "Added H atoms in amorphous InGaZnO₄ (cooled at 270 K/ps), from site to site", "method": "Plane-wave PAW DFT in our DFT code, at the one k-point (¼, ¼, ¼) and at the film's own fixed lattice. r²SCAN found the structures, with the middle of a smooth cutoff at 330 eV in the searches and then at 540 eV. HSE06, DD-PBE0 and HISS are single points at those structures, at 510 eV. DD-PBE0 has 1/ε∞ = 0.279 of exact exchange, by the film's calculated ε∞, and HISS is a double range-separated hybrid. An even number of electrons was relaxed without spin, and then tested for a lower magnetic state in r²SCAN, but in the hybrids only at saddles with a narrow gap. \"HSE06, relaxed\" is no single point, but has each structure converged again in HSE06. At each charge DFT relaxed starting structures about the site, and for a full shell that stayed there a learned potential proposed more. The lowest form at the site was taken, which needn't be the lowest in the cell. Where hops were searched, it then settled, step by step, into any lower minimum that it reaches with its electrons kept, either over less than 0.2 eV or, if that minimum is no hop away, by a way no higher than its lowest hop. Values are for the settled form unless they say otherwise. H was searched throughout one sphere, of radius 3.5 Å about an O, so its forms lie at different places. At +1 it's a hydroxyl. At −1 it was searched as H⁻ on metal, and separately as a hydroxyl beside two electrons that metals trap within 4.2 Å of the H, and a level takes the lower of those in each method unless it says otherwise. That second search mostly began by drawing two metals together as the O between them made way. It had no learned potential, hops or settling, so how fast its form arises is unknown, and charge 0 wasn't started from it. A hop moves an O or H by over 1.5 Å to another site, or changes what an H is bonded to. It keeps any trapped electrons at every minimum and saddle on its way, and in r²SCAN has a barrier back of at least 0.15 eV. Its barrier is r²SCAN's highest saddle over the start, with no zero-point energy or correction for images. Where it has several, those within 0.1 eV of that one were tested too, and some lower ones, as where its prefactor is large. Its rate adds the waiting time over any of them that lengthens the wait by a quarter or more in some method. An untested one may still be the slowest. A rate is along that one way, and counts no time in any minimum but the start. A hop's end may fall further. A single hop may be undone, so these aren't the activation energies of diffusion. Climbing-image nudged elastic bands (NEBs) ran towards the likeliest neighbouring minima. A saddle was sought at each hump, and any that converged was relaxed down both sides, until saddles, or NEBs with no hump, joined the two ends, or a few rounds had run. The lowest hops found are given, with each sort of end in turn. Rates are from harmonic transition-state theory with quantum modes and no thermal expansion, times Skodje and Truhlar's tunnelling factor for a parabolic barrier. A prefactor is one saddle's rate divided by exp(−barrier/kT), so it includes the zero-point energy, which the barrier leaves out. Every method's rate has r²SCAN's prefactor, in which any other mode within 15 cm⁻¹ of zero counts as 15. The modes are the whole cell's, at the lower cutoff. Structures and charges are r²SCAN's. In, Ga and Zn count as bonded to O within 2.65, 2.35 and 2.5 Å, and to H within 2.45, 2.2 and 2.25. A bond to O is broken or made if it passes that by 0.15 Å on both sides. Coordinates are in Å from the O, the vacant site, the H or the middle of two H.", "film's_making": "The film is modelled by 8 cubic, periodic and stoichiometric cells of 168 atoms, with no surface and no hydrogen of their own. A learned potential cooled each from a melt, at 270 K/ps from 1,900 to 700 K, at no pressure. r²SCAN relaxed the cells to zero pressure, though a cube keeps a shear stress of about 1 GPa, and aged them: it put a vacancy (neutral, and +2) or a proton at each O, or a hydride beside each metal atom, relaxed, undid that and relaxed again, and kept any form that was over 0.04 eV lower with no O–O or metal–metal bond. A wider search can still find lower ones. A sputtered or ALD film isn't made so, and its structure may differ.", "known_errors": "At 34 sites r²SCAN's search was repeated with twice the effort and another seed. Of their 50 lowest barriers, 37 stayed within 0.05 eV. The rest moved by a median of 24%, and three several-fold, mostly as the defect began in another form. At the full cutoff and with opposite finite differences, 12 hops' r²SCAN prefactors moved by 0.08 of a decade (root mean square; 20%), but the harmonic approximation itself wasn't tested. Converged again in cells eight times as large, in r²SCAN at the lower cutoff, 61 barriers moved by 0.10 eV (root mean square; 12% of their mean), and most where the defect rearranges the film widely. Nine more had saddles whose filled level lay over r²SCAN's conduction edge or within 0.3 eV of it, and at least four of those ionised. Even with their electrons kept at the defect, the nine fell by 25% on average (17% in HSE06 at those structures), and two by over 75%. At the same structures, 31 r²SCAN barriers differed in VASP by 0.05 eV (root mean square; 6%). Against the RPA at the same structures, 36 barriers of defects with H were on average 12% lower in r²SCAN, and 7 to 8% in HSE06 and DD-PBE0, while HISS's scattered by 12%. For 24 of bare vacancies, the root mean square difference was 5% in HSE06 and DD-PBE0, 10% in r²SCAN and 14% in HISS. ", "lab_check": "We found no measurement of single hops in a film, or of H⁻'s, so only H⁺'s long-range diffusion was tested. For H⁺ in crystalline In₂O₃, HSE06's diffusivity at 450 °C was 6 times the measured one, within our bar of 30 times, but its activation energy was 44% (0.21 eV) too high, which misses our bar of 25%. In amorphous InGaZnO₄, HSE06's diffusivity (a geometric mean of eight cells) was off from four measured ones by a factor of 12 (from the logarithms' root mean square), within the bar of 30, being about 12 times too low at 100 °C and 19 times too high at 400. Its activation energy was 54% (0.44 eV) over the slope through those four, which misses the bar of 25%, and the other methods' were 46 to 68% over. The search was widened after the first comparison, in which HSE06 had a factor of 14 and 61%. The four are from one study, by way of a later paper's figure, of films rich in H whose ratio we took to be 1:1:1, and don't lie on one line: deuterium's slope up to 200 °C is 0.89 eV, and H's from 300 °C is 1.29. In crystalline ZnO, where we set no bar as measured slopes disagree, HSE06's diffusivity at 300 °C was about 85 times two measured ones, which traps may lower. Models of films' anneals and transistors' drift that were built on like calculations have missed their tests against measurements.", "cell": {"atoms": "In24 Ga24 Zn24 O96", "side_Å": 12.91, "film's_density_g/cm³": 5.75}, "site": "cell 5, site 112, an O that was chosen at random, apart from its cell's others, but its defect then led to a lower form of the cell, in which it needn't be a typical one", "charges": [{"charge": "+1", "start": {"hydrogen_is": "a hydroxyl", "hydrogen": [{"nearest_O_Å": 0.975, "next_O_Å": 2.48, "between_those_O_Å": 3.41, "nearest_O's_metals": "Ga at 1.93 Å (4 O), In at 2.35 Å (6 O)", "Bader_charge_e": 0.58}]}, "search": "20 relaxations at neighbouring places, 24 NEBs and 39 saddles", "hops": [{"hop": "the proton moves to another O", "saddles_on_the_way": 1, "H_moves_Å": [1.4], "film's_change": {"furthest_move": "Ga by 0.40 Å", "bonds_broken": "2 Ga–O"}, "saddle": {"its_unstable_mode_moves_most": "H", "hydrogen": [{"nearest_O_Å": 1.241, "next_O_Å": 1.28, "between_those_O_Å": 2.52, "nearest_O's_metals": "Ga at 1.94 Å (4 O), In at 2.30 Å (6 O), In at 2.57 Å (6 O)", "Bader_charge_e": 0.6}], "atoms_within_3.5_Å_of_the_moving_H_xyz": "H 0.00 0.00 0.00; O 0.16 -1.09 0.58; O -0.03 1.10 -0.67; Zn 0.30 0.27 -2.51; O 2.52 0.64 0.10; Ga -1.37 2.23 0.02; In 2.18 -1.38 -0.46; O -1.58 1.37 1.71; Ga -1.13 -2.52 0.41; In -0.32 0.07 2.82; O -2.52 -1.38 -0.18; Zn 1.84 2.10 -1.06; Ga -2.57 -0.25 -1.74; O 1.29 -1.39 -2.51; O -2.90 1.22 -0.67; Ga 2.48 1.63 1.67; O -1.47 0.11 -3.09; O 0.99 1.84 2.74; In -3.23 0.04 1.31", "imaginary_wavenumber_cm⁻¹": 1207}, "end": {"hydrogen_is": "a hydroxyl", "hydrogen": [{"nearest_O_Å": 0.977, "next_O_Å": 2.1, "between_those_O_Å": 2.65, "nearest_O's_metals": "Ga at 1.91 Å (5 O), Zn at 2.12 Å (5 O), Zn at 2.15 Å (4 O)", "Bader_charge_e": 0.6}]}, "end_over_the_start_eV": {"r²SCAN": -0.07, "HSE06": -0.04, "DD-PBE0": -0.03, "HISS": -0.01, "HSE06, relaxed": -0.06}, "barrier's_range_across_methods": {"eV": 0.23, "percent_of_their_mean": 45}, "zero-point_change_eV": -0.16, "rates": {"100 °C": {"prefactor_THz": 2400.0, "log10_of_the_rate_per_second": {"r²SCAN": 9.8, "HSE06": 8.6, "DD-PBE0": 8.2, "HISS": 6.7, "HSE06, relaxed": 8.7}, "range_in_decades": 3.1, "H's_rate_over_D's": 6.8}, "250 °C": {"prefactor_THz": 400.0, "log10_of_the_rate_per_second": {"r²SCAN": 10.6, "HSE06": 9.8, "DD-PBE0": 9.5, "HISS": 8.4, "HSE06, relaxed": 9.8}, "range_in_decades": 2.2, "H's_rate_over_D's": 3.6}, "400 °C": {"prefactor_THz": 180.0, "log10_of_the_rate_per_second": {"r²SCAN": 11.2, "HSE06": 10.5, "DD-PBE0": 10.3, "HISS": 9.4, "HSE06, relaxed": 10.5}, "range_in_decades": 1.7, "H's_rate_over_D's": 2.7}}}, {"hop": "the proton moves to another O", "saddles_on_the_way": 2, "H_moves_Å": [1.49], "film's_change": {"furthest_move": "O by 1.02 Å", "move_over_0.5_Å": "4 O, 1 Zn, 2 Ga and 1 In", "bonds_broken": "2 In–O, 2 Ga–O and 1 Zn–O", "bonds_made": "1 Ga–O and 2 Zn–O"}, "saddle": {"its_unstable_mode_moves_most": "H", "hydrogen": [{"nearest_O_Å": 1.232, "next_O_Å": 1.23, "between_those_O_Å": 2.43, "nearest_O's_metals": "Ga at 1.88 Å (4 O), In at 2.30 Å (6 O), In at 2.59 Å (6 O)", "Bader_charge_e": 0.6}], "atoms_within_3.5_Å_of_the_moving_H_xyz": "H 0.00 0.00 0.00; O -0.10 -0.23 1.21; O 0.40 -0.08 -1.16; In 2.21 -0.29 0.04; Ga -1.38 -1.56 0.86; Zn 0.11 1.67 -2.00; O -2.66 -0.33 0.13; O 2.20 1.75 0.50; In 0.14 -2.15 -1.97; O 1.82 -2.30 -0.61; O -1.32 -2.68 -0.59; Ga -2.65 0.86 -1.42; In -0.47 1.09 3.05; O -0.16 3.20 -0.83; O -1.59 1.32 -2.77; O 0.56 -2.85 1.89", "imaginary_wavenumber_cm⁻¹": 1025}, "end": {"hydrogen_is": "a hydroxyl", "hydrogen": [{"nearest_O_Å": 0.974, "next_O_Å": 2.29, "between_those_O_Å": 2.91, "nearest_O's_metals": "Zn at 2.08 Å (4 O), In at 2.25 Å (6 O), In at 2.29 Å (6 O)", "Bader_charge_e": 0.56}]}, "end_over_the_start_eV": {"r²SCAN": 0.11, "HSE06": 0.16, "DD-PBE0": 0.17, "HISS": 0.2, "HSE06, relaxed": 0.14}, "barrier's_range_across_methods": {"eV": 0.13, "percent_of_their_mean": 26}, "zero-point_change_eV": -0.12, "rates": {"100 °C": {"prefactor_THz": 390.0, "log10_of_the_rate_per_second": {"r²SCAN": 8.9, "HSE06": 8.1, "DD-PBE0": 7.8, "HISS": 7.1, "HSE06, relaxed": 8.1}, "range_in_decades": 1.7, "H's_rate_over_D's": 5.3}, "250 °C": {"prefactor_THz": 99.0, "log10_of_the_rate_per_second": {"r²SCAN": 9.9, "HSE06": 9.3, "DD-PBE0": 9.2, "HISS": 8.7, "HSE06, relaxed": 9.4}, "range_in_decades": 1.2, "H's_rate_over_D's": 3.2}, "400 °C": {"prefactor_THz": 51.0, "log10_of_the_rate_per_second": {"r²SCAN": 10.5, "HSE06": 10.1, "DD-PBE0": 10.0, "HISS": 9.6, "HSE06, relaxed": 10.1}, "range_in_decades": 0.9, "H's_rate_over_D's": 2.5}}}, {"hop": "the proton moves to another O", "saddles_on_the_way": 1, "H_moves_Å": [1.82], "film's_change": {"furthest_move": "Zn by 0.44 Å"}, "saddle": {"its_unstable_mode_moves_most": "H", "hydrogen": [{"nearest_O_Å": 1.191, "next_O_Å": 1.25, "between_those_O_Å": 2.41, "nearest_O's_metals": "Ga at 1.87 Å (4 O), In at 2.31 Å (6 O)", "Bader_charge_e": 0.62}], "atoms_within_3.5_Å_of_the_moving_H_xyz": "H 0.00 0.00 0.00; O -0.70 -0.90 0.35; O 1.01 0.68 -0.26; In 1.57 -1.14 -1.20; In -1.20 0.41 2.19; Ga 1.50 1.96 1.00; Ga -1.94 -2.17 -0.22; O -0.84 2.24 -1.82; Zn 0.91 -2.14 1.96; O -2.34 1.74 0.95; O 0.27 -0.72 3.02; O 0.10 2.27 2.14; O 2.62 -1.47 0.91; Zn -0.30 0.82 -3.09; O 0.57 -0.95 -3.13", "imaginary_wavenumber_cm⁻¹": 871}, "end": {"hydrogen_is": "a hydroxyl", "hydrogen": [{"nearest_O_Å": 1.003, "next_O_Å": 1.63, "between_those_O_Å": 2.56, "nearest_O's_metals": "Ga at 1.89 Å (4 O), In at 2.18 Å (6 O)", "Bader_charge_e": 0.62}]}, "end_over_the_start_eV": {"r²SCAN": -0.01, "HSE06": -0.02, "DD-PBE0": -0.01, "HISS": 0.0, "HSE06, relaxed": -0.02}, "barrier_eV": {"r²SCAN": 0.57, "HSE06": 0.52, "DD-PBE0": 0.53, "HISS": 0.52, "HSE06, relaxed": 0.51}, "barrier's_range_across_methods": {"eV": 0.05, "percent_of_their_mean": 10}, "zero-point_change_eV": -0.12, "rates": {"100 °C": {"prefactor_THz": 700.0, "log10_of_the_rate_per_second": {"r²SCAN": 7.2, "HSE06": 7.8, "DD-PBE0": 7.7, "HISS": 7.8, "HSE06, relaxed": 7.9}, "range_in_decades": 0.7, "H's_rate_over_D's": 5.0}, "250 °C": {"prefactor_THz": 210.0, "log10_of_the_rate_per_second": {"r²SCAN": 8.8, "HSE06": 9.3, "DD-PBE0": 9.3, "HISS": 9.3, "HSE06, relaxed": 9.4}, "range_in_decades": 0.5, "H's_rate_over_D's": 3.1}, "400 °C": {"prefactor_THz": 110.0, "log10_of_the_rate_per_second": {"r²SCAN": 9.8, "HSE06": 10.1, "DD-PBE0": 10.1, "HISS": 10.1, "HSE06, relaxed": 10.2}, "range_in_decades": 0.4, "H's_rate_over_D's": 2.5}}}]}, {"charge": "−1", "start": {"hydrogen_is": "H on metal", "hydrogen": [{"nearest_O_Å": 2.529, "its_metals": "Zn at 1.59 Å (3 O), In at 1.83 Å (5 O)", "Bader_charge_e": -0.43}]}, "search": "58 relaxations at neighbouring places, 21 NEBs and 27 saddles", "ionising": "It can give electrons to the conduction band, as it becomes a hydroxyl. In r²SCAN the lowest such way found has its top 1.01 eV over the start. That is only an upper bound, and has no rate, since the band lies well over its true edge at this k-point.", "hops": [{"hop": "from H on metal to a hydroxyl", "saddles_on_the_way": 2, "H_moves_Å": [1.99], "film's_change": {"furthest_move": "Zn by 0.63 Å", "move_over_0.5_Å": "1 Zn", "bonds_broken": "1 In–O and 1 Zn–O"}, "saddle": {"its_unstable_mode_moves_most": "H", "hydrogen": [{"nearest_O_Å": 1.51, "its_metals": "Zn at 1.69 Å (3 O), In at 2.00 Å (5 O)", "Bader_charge_e": -0.12}], "atoms_within_3.5_Å_of_the_moving_H_xyz": "H 0.00 0.00 0.00; O -0.31 -0.79 -1.25; Zn -0.75 1.51 0.02; In 0.77 -0.14 1.85; O 0.69 -2.29 1.18; In -0.81 -2.61 -0.35; O -2.45 1.09 -0.77; Zn 1.23 -1.19 -2.31; O 0.09 2.72 -1.23; Zn -1.98 0.04 -2.33; O 2.85 -0.30 1.14; O 1.07 1.81 2.63; O -1.02 -0.29 3.21", "imaginary_wavenumber_cm⁻¹": 989}, "end": {"hydrogen_is": "a hydroxyl", "hydrogen": [{"nearest_O_Å": 0.977, "next_O_Å": 2.81, "between_those_O_Å": 3.01, "nearest_O's_metals": "Zn at 1.97 Å (5 O), In at 2.15 Å (5 O), Zn at 2.47 Å (5 O)", "Bader_charge_e": 0.5}], "trapped_electrons": {"of_the_highest_filled_level": "In with 4 O has 17% (and gains 0.60 e), Zn with 3 O has 17% (and gains 0.43 e)", "closest_of_those_metals": "In–Zn at 2.67 Å, against 3.23 in the perfect film"}}, "end_over_the_start_eV": {"r²SCAN": -0.35, "HSE06": -0.43, "DD-PBE0": -0.4, "HISS": -0.3, "HSE06, relaxed": -0.44}, "barrier's_range_across_methods": {"eV": 0.19, "percent_of_their_mean": 32}, "zero-point_change_eV": -0.06, "rates": {"100 °C": {"prefactor_THz": 67.0, "log10_of_the_rate_per_second": {"HSE06": 6.2, "DD-PBE0": 5.8, "HISS": 4.2, "HSE06, relaxed": 6.2}, "range_in_decades": 2.0, "H's_rate_over_D's": 2.8}, "250 °C": {"prefactor_THz": 32.0, "log10_of_the_rate_per_second": {"HSE06": 8.1, "DD-PBE0": 7.8, "HISS": 6.6, "HSE06, relaxed": 8.1}, "range_in_decades": 1.4, "H's_rate_over_D's": 2.0}, "400 °C": {"prefactor_THz": 23.0, "log10_of_the_rate_per_second": {"HSE06": 9.2, "DD-PBE0": 8.9, "HISS": 8.0, "HSE06, relaxed": 9.2}, "range_in_decades": 1.1, "H's_rate_over_D's": 1.7}}, "notes": ["At the saddle, in r²SCAN, the highest filled level lies over the conduction edge or within 0.3 eV of it, so in a larger cell the band may take its electrons.", "At the end, in r²SCAN, the highest filled level lies over the conduction edge or within 0.3 eV of it, so in a larger cell the band may take its electrons."]}, {"hop": "H moves among the metals", "saddles_on_the_way": 1, "at_the_highest": "a rearrangement on the way", "H_moves_Å": [2.29], "film's_change": {"furthest_move": "O by 1.25 Å", "move_over_0.5_Å": "7 O, 4 Zn and 1 In", "bonds_broken": "1 In–O and 6 Zn–O", "bonds_made": "1 In–O, 1 Ga–O and 4 Zn–O"}, "saddle": {"its_unstable_mode_moves_most": "H", "hydrogen": [{"nearest_O_Å": 2.413, "its_metals": "Zn at 1.64 Å (4 O), In at 2.44 Å (5 O)", "Bader_charge_e": -0.45}], "atoms_within_3.5_Å_of_the_moving_H_xyz": "H 0.00 0.00 0.00; Zn 0.51 0.71 -1.39; Ga -2.15 0.09 -0.80; O 0.53 -1.19 2.03; In 2.20 -0.96 0.43; O 1.52 -1.11 -1.72; O -2.25 -1.07 0.79; O -1.22 0.56 -2.26; O 0.15 2.70 -0.42; Ga -0.89 -2.23 1.42; O 2.46 1.03 1.12; O -2.61 1.57 0.25; Ga -1.13 2.74 0.89; O -1.21 1.65 2.50; Zn 2.04 2.63 0.06; O -0.93 -3.30 -0.09; O 1.74 1.92 -2.27; In 0.53 -3.04 -1.59", "imaginary_wavenumber_cm⁻¹": 172}, "end": {"hydrogen_is": "H on metal", "hydrogen": [{"nearest_O_Å": 2.381, "its_metals": "Ga at 1.81 Å (4 O), In at 1.89 Å (6 O)", "Bader_charge_e": -0.46}]}, "end_over_the_start_eV": {"r²SCAN": 0.39, "HSE06": 0.39, "DD-PBE0": 0.42, "HISS": 0.56, "HSE06, relaxed": 0.37}, "barrier's_range_across_methods": {"eV": 0.2, "percent_of_their_mean": 32}, "zero-point_change_eV": -0.06, "rates": {"100 °C": {"prefactor_THz": 18.0, "log10_of_the_rate_per_second": {"HSE06": 5.3, "DD-PBE0": 4.9, "HISS": 2.7, "HSE06, relaxed": 5.2}, "range_in_decades": 2.5, "H's_rate_over_D's": 1.4}, "250 °C": {"prefactor_THz": 12.0, "log10_of_the_rate_per_second": {"HSE06": 7.4, "DD-PBE0": 7.1, "HISS": 5.6, "HSE06, relaxed": 7.3}, "range_in_decades": 1.8, "H's_rate_over_D's": 1.3}, "400 °C": {"prefactor_THz": 10.0, "log10_of_the_rate_per_second": {"HSE06": 8.6, "DD-PBE0": 8.4, "HISS": 7.2, "HSE06, relaxed": 8.5}, "range_in_decades": 1.4, "H's_rate_over_D's": 1.2}}, "notes": ["At the saddle, in r²SCAN, the highest filled level lies over the conduction edge or within 0.3 eV of it, so in a larger cell the band may take its electrons."]}]}], "note_on_the_runs": "A run of rough relaxations has up to four, with the time of all and the steps of the longest.", "run_times": ["rough r²SCAN relaxations of a search, in our DFT code, 43 runs (169 atoms): 94 to 756 s each on 8 vCPUs (AMD EPYC, Intel Xeon).", "rough r²SCAN bands, with their saddles and descents, in our DFT code, 101 runs (169 atoms): 100 to 2,727 s each on 8 vCPUs (AMD EPYC, Intel Xeon).", "r²SCAN saddle search and single point, in our DFT code, 6 runs (169 atoms): 270 to 377 s each on 8 vCPUs (AMD EPYC).", "single points in HSE06, DD-PBE0, HISS, with the search for lower states, in our DFT code, 10 runs (169 atoms): 39 to 135 s each on one H200.", "HSE06 saddle search and single point, in our DFT code, 5 runs (169 atoms): 27 to 43 s each on one H200.", "r²SCAN relaxation and single point, in our DFT code, 5 runs (169 atoms): 171 to 283 s each on 8 vCPUs (AMD EPYC).", "HSE06 relaxation and single point, in our DFT code, 5 runs (169 atoms): 24 to 30 s each on one H200.", "the whole cell's rough r²SCAN force constants, by finite differences, in our DFT code, 7 runs (169 atoms): 159 to 231 s each on one H200."]}